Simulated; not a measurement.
{"title": "SiH₄(g) → SiH₃* + H*, at the two atoms of one dimer (bare Si and bare Si) on Ge(001)-2×1, with its top layer of Si", "sort": "dissociative adsorption", "process": "epitaxy on Ge from the vapour, or its doping, pretreatment or contamination", "equation": "SiH₄(g) → SiH₃* + H*", "surface": "Ge(001)-2×1, with its top layer of Si: rows of dimers, eight to a cell. It is clean. The site is the two atoms of one dimer (Si and Si), which are bare. In the equation, * marks a group on the surface.", "molecules": ["silane"], "series": [{"series": "dissociative adsorption, as the top layers change (reaction: SiH₄(g) → SiH₃* + H*; crystal: Ge; face: (001)-2×1; cover of the other sites: none; site: the two atoms of one dimer)", "what_changes": "the top layers", "here": "with its top layer of Si, at the two atoms of one dimer (bare Si and bare Si)"}, {"series": "dissociative adsorption, as the reaction changes (crystal: Ge; face: (001)-2×1; cover of the other sites: none; top layers: with its top layer of Si; at the two atoms of one dimer (bare Si and bare Si))", "what_changes": "the reaction", "here": "SiH₄(g) → SiH₃* + H*"}], "method": {"slab": "The slab has 7 atomic layers, and was built at the bulk's r²SCAN+rVV10 lattice constants. Its lowest two layers are held, as is the underside's ending of H. The top's reconstruction and cover were chosen, and weren't tested against others. For this record DFT relaxed all but the 64 held atoms of the slab's 144 (Ge₉₆Si₁₆H₃₂), in a periodic cell of 16.00 by 16.00 Å at 90° (2.56 nm²) that is 27.5 Å high.", "dft": "Plane-wave PAW DFT in our DFT code, with a cutoff of 510 eV (around which the plane waves fade out), the single k-point (0.25, 0.25), Gaussian smearing of 0.02 eV and a dipole correction. Each gas is one molecule in a box, at the same cutoff. Structures were converged on r²SCAN+rVV10's own forces, to 0.03 eV/Å unless a doubt says otherwise, by our optimiser, in which a learned potential only chooses the next point. Each energy is then a single point with a search for lower electronic states, magnetic ones included. The values in HSE06-D3(BJ), rev-vdW-DF2 and RPBE are such single points on r²SCAN+rVV10's structures, and not those methods' own minima or saddles. RPBE has no dispersion term, so can put a state that dispersion binds, as it does a large adsorbed molecule, far too high.", "search": "Paths were searched with the potential PET-MAD (PET-MAD-S 1.6, learned from r²SCAN without spin), with D3(BJ) added. From 2 choices of reacting atoms it relaxed 196 poses with the bonds half made, tried to climb from 11 of them to saddles, and drove the bonds from 36 other starts, and found 14 paths, repeats included. Some of those tries were on this slab with its other bare atoms of group IV capped by H, since the potential can let them catch the fragments. A saddle from there was only a first guess on the bare slab. 2 of the lowest paths were then tried in DFT. The record gives one that runs downhill from the gas if there is one, and otherwise the lowest, preferring those without side reactions. Each saddle has a negative curvature in DFT, and was followed down on both sides. A lower path, or another reaction altogether, may exist. Any barrier between the gas and the path's start wasn't searched for in DFT.", "zero_point_terms": "They are harmonic, from the vibrations of 11 atoms at and around the reacting bonds, with all the others held. Each is for r²SCAN+rVV10's own states, and needn't suit a method whose value is between others.", "warnings": "The optimiser's points go through the program's interface for dynamics, which can warn of a trajectory's energy whenever the search jumps to an unrelated structure. A real change of electronic state at a given structure shows against its single point, and is then listed as a doubt."}, "known_errors": ["This sort of step missed our check against measurements. Against 3 measured activation energies of hydrides' and HCl's sticking on Si(001) and Ge(001), with zero-point terms added and the lowest of our mechanisms for each, r²SCAN+rVV10 was off by 0.33 eV on average (98% of their mean size), and too low in each. On the same structures the error was 0.26 eV (77%) in HSE06-D3(BJ), 0.21 eV (62%) in rev-vdW-DF2, 0.19 eV (57%) in RPBE. An apparent activation energy of sticking is only a rough measure of the saddle's energy from the gas.", "In 94 random steps of this kind, a second search with two to four times the tries found a path more than 0.1 eV lower, or one with no barrier, in 6, where barriers averaged 1.0 eV. Six slower ones hadn't ended, and neither search can find a mechanism that wasn't among its routes.", "On our structures, mostly of non-metals, VASP's single points repeated 133 of r²SCAN+rVV10's barriers to 0.008 eV on average (1% of their mean size), and 159 reaction energies to 0.012 eV (1%). A finer k-mesh moved such values by under 0.01 eV on average (under 1%), and by 0.17 eV at most.", "Energies are electronic ones, extrapolated to no smearing, with no zero-point, thermal or entropy terms and no spin–orbit coupling. They hold for this slab and coverage, and the slab's size wasn't varied for this case."], "reacting_bonds": {"site_and_mechanism": "SiH₃ goes to a surface Si atom and H to the other", "bonds_to_form": ["Si145–Si11", "H146–Si12"], "bonds_to_break": ["Si145–H146"]}, "outcome": "One saddle was found on the path.", "values": [{"quantity": "barrier", "definition": "The energy of the saddle less that of the path's start.", "eV": {"r²SCAN+rVV10": 0.19, "HSE06-D3(BJ)": 0.21, "rev-vdW-DF2": 0.27, "RPBE": 0.26}, "agreement": "The slab's 3 methods with dispersion span 0.08 eV, or 42% of r²SCAN+rVV10's value.", "zero_point_term_to_add_eV": {"r²SCAN+rVV10": -0.02}}, {"quantity": "saddle's energy from the gas", "definition": "The energy of the saddle less that of the reactants apart. It's negative where the saddle lies below the gas's level.", "eV": {"r²SCAN+rVV10": -0.19, "HSE06-D3(BJ)": -0.25, "rev-vdW-DF2": -0.03, "RPBE": 0.3}, "agreement": "The slab's 3 methods with dispersion agree on the sign, and span 0.22 eV, or 116% of r²SCAN+rVV10's value. RPBE, without dispersion, has the opposite sign to r²SCAN+rVV10.", "zero_point_term_to_add_eV": {"r²SCAN+rVV10": 0.02}}, {"quantity": "reverse barrier", "definition": "The energy of the saddle less that of the path's end.", "eV": {"r²SCAN+rVV10": 2.04, "HSE06-D3(BJ)": 2.02, "rev-vdW-DF2": 1.89, "RPBE": 1.91}, "agreement": "The slab's 3 methods with dispersion span 0.15 eV, or 7% of r²SCAN+rVV10's value.", "zero_point_term_to_add_eV": {"r²SCAN+rVV10": -0.04}}, {"quantity": "largest rise", "definition": "Each method's own largest rise from one state to a later one, between the reactants and the products, among the states that it calculated. In r²SCAN+rVV10 it's from the path's start to the saddle.", "eV": {"r²SCAN+rVV10": 0.19, "HSE06-D3(BJ)": 0.21, "rev-vdW-DF2": 0.27, "RPBE": 0.3}, "agreement": "The slab's 3 methods with dispersion span 0.08 eV, or 42% of r²SCAN+rVV10's value.", "zero_point_term_to_add_eV": {"r²SCAN+rVV10": -0.02}}, {"quantity": "adsorption energy", "definition": "The energy of the path's start less that of the reactants apart. It's negative where the gas binds, before it reacts. Only places near the reacting sites were searched.", "eV": {"r²SCAN+rVV10": -0.38, "HSE06-D3(BJ)": -0.45, "rev-vdW-DF2": -0.3, "RPBE": 0.04}, "agreement": "The slab's 3 methods with dispersion agree on the sign, and span 0.15 eV, or 39% of r²SCAN+rVV10's value. RPBE, without dispersion, has the opposite sign to r²SCAN+rVV10.", "zero_point_term_to_add_eV": {"r²SCAN+rVV10": 0.04}}, {"quantity": "reaction energy", "definition": "The energy of the path's end less that of the reactants apart. It's negative where the step releases energy. The product is the minimum in which this path ends, and may not be the lowest.", "eV": {"r²SCAN+rVV10": -2.24, "HSE06-D3(BJ)": -2.26, "rev-vdW-DF2": -1.91, "RPBE": -1.61}, "agreement": "The slab's 3 methods with dispersion agree on the sign, and span 0.35 eV, or 16% of r²SCAN+rVV10's value. RPBE, without dispersion, has the same sign as r²SCAN+rVV10.", "zero_point_term_to_add_eV": {"r²SCAN+rVV10": 0.05}}, {"quantity": "reaction energy to the lowest product found", "definition": "The same equation's energy, to the lowest product of a separate search over sites and conformers, which a learned potential proposed and DFT relaxed. No path to that product was calculated. This case's series take this value. Its route or site, before it relaxed: SiH₃ goes to a surface Si atom and H to the other. In it Si11 is bonded to H146, Si12, Ge23 and Ge27; Si12 is bonded to Si145, Si11, Ge28 and Ge24; Si145 is bonded to H149, H148, H147 and Si12; H146 is bonded to Si11.", "eV": {"r²SCAN+rVV10": -2.3, "HSE06-D3(BJ)": -2.34, "rev-vdW-DF2": -1.98, "RPBE": -1.65}, "agreement": "The slab's 3 methods with dispersion agree on the sign, and span 0.36 eV, or 16% of r²SCAN+rVV10's value. RPBE, without dispersion, has the same sign as r²SCAN+rVV10."}], "rate_constants": {"about": "log₁₀ of rates in s⁻¹ over one saddle at one site, by harmonic transition-state theory. Each takes its method's energies, and r²SCAN+rVV10's quantum vibrations of the atoms that the zero-point terms cover, with those under 50 cm⁻¹ raised to that. The spread is that of the methods with dispersion. It isn't the whole error, since tunnelling, other paths, anharmonic motion and the other atoms' entropy are left out. None is given where a barrier is too low for the theory, or from a molecule that the method binds by under 3kT. They haven't been checked against measurements, and aren't rates of growth or etching.", "tables": [{"of": "From the gas over the saddle. It's for a free site and an ideal gas at 1 Torr, and holds while adsorbed molecules mostly desorb again. None is given where they would mostly fill the site.", "rates": [{"celsius": 300, "log10_per_second": {"r²SCAN+rVV10": 4.0, "HSE06-D3(BJ)": 4.4, "rev-vdW-DF2": 2.5, "RPBE": -0.4}, "spread_in_decades": 1.9}, {"celsius": 400, "log10_per_second": {"r²SCAN+rVV10": 3.8, "HSE06-D3(BJ)": 4.2, "rev-vdW-DF2": 2.6, "RPBE": 0.1}, "spread_in_decades": 1.6}, {"celsius": 500, "log10_per_second": {"r²SCAN+rVV10": 3.7, "HSE06-D3(BJ)": 4.1, "rev-vdW-DF2": 2.6, "RPBE": 0.5}, "spread_in_decades": 1.5}]}, {"of": "From the path's start over the saddle. The molecule can desorb instead, so this doesn't rank gases by how readily they react.", "rates": [{"celsius": 300, "log10_per_second": {"r²SCAN+rVV10": 10.4, "HSE06-D3(BJ)": 10.3, "rev-vdW-DF2": 9.7, "RPBE": null}, "spread_in_decades": 0.7}, {"celsius": 400, "log10_per_second": {"r²SCAN+rVV10": 10.7, "HSE06-D3(BJ)": 10.5, "rev-vdW-DF2": 10.0, "RPBE": null}, "spread_in_decades": 0.7}, {"celsius": 500, "log10_per_second": {"r²SCAN+rVV10": 10.8, "HSE06-D3(BJ)": 10.7, "rev-vdW-DF2": 10.3, "RPBE": null}, "spread_in_decades": 0.5}]}, {"of": "Backwards from the path's end over the saddle.", "rates": [{"celsius": 300, "log10_per_second": {"r²SCAN+rVV10": -5.3, "HSE06-D3(BJ)": -5.0, "rev-vdW-DF2": -3.9, "RPBE": -4.1}, "spread_in_decades": 1.4}, {"celsius": 400, "log10_per_second": {"r²SCAN+rVV10": -2.6, "HSE06-D3(BJ)": -2.4, "rev-vdW-DF2": -1.4, "RPBE": -1.6}, "spread_in_decades": 1.2}, {"celsius": 500, "log10_per_second": {"r²SCAN+rVV10": -0.7, "HSE06-D3(BJ)": -0.5, "rev-vdW-DF2": 0.4, "RPBE": 0.2}, "spread_in_decades": 1.1}]}]}, "notes": ["HSE06-D3(BJ)'s values are less sure, since the program warned of the saddle (dispersion reference change)."], "states": {"about": "All of these are r²SCAN+rVV10's, unless a key names another method. An atom's number is its place in the cell, and a bonded neighbour is any atom within about 1.3 times the sum of the covalent radii, which at a saddle can be a mere contact. Energies count from the surface before the step, with any arriving gas far away. An imaginary wavenumber is from DFT's curvature along a direction that the optimiser's model gave, so its size is a lower limit. Stiff vibrations are the harmonic ones above 1300 cm⁻¹, of the atoms around the reacting bonds alone. Bader's charges are left out where their basins were doubtful, and on a slab with covalent bonds between like atoms, where their signs can mislead. Löwdin's are on another scale, and are too positive by the electrons that their orbitals miss, as their mean shows. A slab's gap and edges are those of the whole thin slab at its k-points, surface states and underside included, so they aren't the material's own. Those points omit Γ, so they can overstate even the slab's gap, and serve only to compare states. Where a molecule has no bound empty level, its LUMO is a state of its box. The dipole is the whole cell's, and is positive where its positive end is on top.", "in_order": [{"state": "the surface before the step", "is": "a minimum", "bonded_neighbours_Å": {"Si11": "Si12 2.34, Ge27 2.45, Ge23 2.45", "Si12": "Si11 2.34, Ge24 2.40, Ge28 2.40"}, "loewdin_charges_e": {"Si11": -0.07, "Si12": 0.25, "mean of all atoms": 0.03}, "gap_eV": {"r²SCAN+rVV10": 0.48, "HSE06-D3(BJ)": 0.82}, "band_edges_from_the_vacuum_eV": {"r²SCAN+rVV10": {"highest_filled": -5.23, "lowest_empty": -4.75}, "HSE06-D3(BJ)": {"highest_filled": -5.36, "lowest_empty": -4.54}}, "dipole_e_Å": -0.45}, {"state": "the arriving gas", "is": "a molecule of SiH₄", "lengths_Å": {"Si145–H146": 1.48}, "stiff_vibrations_per_cm": [2237, 2242, 2243, 2244], "bonded_neighbours_Å": {"Si145": "H148 1.48, H147 1.48, H146 1.48, H149 1.48", "H146": "Si145 1.48"}, "loewdin_charges_e": {"Si145": 0.56, "H146": -0.08, "mean of all atoms": 0.05}, "homo_lumo_gap_eV": {"r²SCAN+rVV10": 8.81, "HSE06-D3(BJ)": 9.0}}, {"state": "the path's start", "is": "a minimum", "energy_eV": -0.38, "lengths_Å": {"Si145–Si11": 3.61, "H146–Si12": 1.8, "Si145–H146": 1.55}, "stiff_vibrations_per_cm": [1832, 2231, 2280, 2298], "bonded_neighbours_Å": {"Si11": "Si12 2.41, Ge23 2.47, Ge27 2.47", "Si12": "H146 1.80, Si11 2.41, Ge28 2.42, Ge24 2.42", "Si145": "H147 1.47, H148 1.47, H149 1.48, H146 1.55", "H146": "Si145 1.55, Si12 1.80"}, "loewdin_charges_e": {"Si11": -0.13, "Si12": 0.27, "Si145": 0.67, "H146": -0.09, "mean of all atoms": 0.03}, "gap_eV": {"r²SCAN+rVV10": 0.5, "HSE06-D3(BJ)": 0.85}, "dipole_e_Å": -0.04}, {"state": "the saddle", "is": "a saddle", "energy_eV": -0.19, "lengths_Å": {"Si145–Si11": 2.83, "H146–Si12": 1.61, "Si145–H146": 1.7}, "angles_deg": {"H146–Si145–Si11": 80, "Si145–H146–Si12": 119}, "imaginary_wavenumber_per_cm": 162, "stiff_vibrations_per_cm": [1687, 2141, 2223, 2259], "bonded_neighbours_Å": {"Si11": "Si12 2.40, Si145 2.83, Ge23 2.45, Ge27 2.45", "Si12": "H146 1.61, Si11 2.40, Si145 2.85, Ge24 2.43, Ge28 2.43", "Si145": "H147 1.48, H148 1.48, H149 1.50, H146 1.70, Si11 2.83, Si12 2.85", "H146": "Si12 1.61, Si145 1.70"}, "loewdin_charges_e": {"Si11": -0.12, "Si12": 0.24, "Si145": 0.63, "H146": -0.05, "mean of all atoms": 0.03}, "gap_eV": {"r²SCAN+rVV10": 0.51, "HSE06-D3(BJ)": 0.86}, "dipole_e_Å": -0.22}, {"state": "the path's end", "is": "a minimum", "energy_eV": -2.24, "lengths_Å": {"Si145–Si11": 2.35, "H146–Si12": 1.49, "Si145–H146": 3.87}, "stiff_vibrations_per_cm": [2161, 2200, 2210, 2220], "bonded_neighbours_Å": {"Si11": "Si145 2.35, Si12 2.41, Ge23 2.42, Ge27 2.42", "Si12": "H146 1.49, Si11 2.41, Ge28 2.43, Ge24 2.43", "Si145": "H149 1.48, H147 1.49, H148 1.49, Si11 2.35", "H146": "Si12 1.49"}, "loewdin_charges_e": {"Si11": 0.07, "Si12": 0.2, "Si145": 0.42, "H146": -0.04, "mean of all atoms": 0.03}, "gap_eV": {"r²SCAN+rVV10": 0.51, "HSE06-D3(BJ)": 0.85}, "dipole_e_Å": -0.34}]}, "structures": {"about": "Positions in Å of the reacting groups and the atoms that hold them, with the vacuum along +z. The slab is periodic in its plane, so two bonded atoms may be printed a cell apart. The minima and saddles are r²SCAN+rVV10's.", "the path's start": "Si11 8.70 8.00 15.64; Si12 11.02 8.00 14.98; Ge23 8.14 6.13 14.14; Ge24 11.86 5.91 14.10; Ge27 8.14 9.88 14.14; Ge28 11.86 10.09 14.10; Si145 11.42 7.97 18.02; H146 11.90 8.01 16.55; H147 10.64 9.20 18.25; H148 10.66 6.73 18.20; H149 12.70 7.97 18.76", "the saddle": "Si11 8.73 8.00 15.53; Si12 11.08 8.00 15.03; Ge23 8.13 6.09 14.12; Ge24 11.86 5.90 14.10; Ge27 8.13 9.92 14.12; Ge28 11.86 10.10 14.10; Si145 10.42 7.95 17.80; H146 11.58 8.01 16.57; H147 9.74 9.22 18.16; H148 9.75 6.66 18.07; H149 11.67 7.93 18.62", "the path's end": "Si11 8.84 8.00 15.33; Si12 11.25 8.00 15.28; Ge23 8.14 6.05 14.08; Ge24 11.85 5.96 14.12; Ge27 8.14 9.96 14.08; Ge28 11.85 10.04 14.12; Si145 7.94 8.00 17.50; H146 11.72 8.00 16.70; H147 7.14 9.23 17.71; H148 7.06 6.82 17.67; H149 9.03 7.94 18.51"}, "run_times": ["relaxations with the learned potential PET-MAD and D3(BJ) (144 atoms): 96 s on 8 vCPUs (AMD EPYC).", "r²SCAN+rVV10 relaxation in our DFT code, with the learned potential PET-MAD choosing the steps, 9 runs (144 to 149 atoms): 144 to 514 s each on 16 vCPUs (AMD EPYC).", "r²SCAN+rVV10 single point in our DFT code, with a search for lower electronic states, 12 runs (144 to 149 atoms): 376 to 951 s each on 16 vCPUs (AMD EPYC, AMD EPYC 9755, Intel Xeon).", "search for the step's paths with the learned potential PET-MAD and D3(BJ), 2 runs (149 to 163 atoms): 1,535 to 8,839 s each on 16 vCPUs (AMD EPYC).", "r²SCAN+rVV10 relaxation of a molecule in our DFT code, with the learned potential PET-MAD choosing the steps (5 atoms): 19 s on 8 vCPUs (AMD EPYC).", "r²SCAN+rVV10 single point of a molecule in our DFT code, with a search for lower electronic states (5 atoms): 20 s on 8 vCPUs (AMD EPYC).", "r²SCAN+rVV10 search for saddles and their ends in our DFT code, with the learned potential PET-MAD choosing the steps (149 atoms): 1,824 s on 16 vCPUs (AMD EPYC).", "search for the lowest product with the learned potential PET-MAD and D3(BJ) (149 atoms): 317 s on 16 vCPUs (Intel Xeon).", "rev-vdW-DF2 single point in our DFT code, with a search for lower electronic states, 2 runs (144 to 149 atoms): 136 to 164 s each on 16 vCPUs (AMD EPYC).", "RPBE single point in our DFT code, with a search for lower electronic states, 2 runs (144 to 149 atoms): 188 to 316 s each on 16 vCPUs (AMD EPYC, AMD EPYC 9755).", "HSE06-D3(BJ) single point in our DFT code, with a search for lower electronic states (149 atoms): 39 s on one H100.", "rev-vdW-DF2 single point of a molecule in our DFT code, with a search for lower electronic states (5 atoms): 10 s on 8 vCPUs (AMD EPYC).", "RPBE single point of a molecule in our DFT code, with a search for lower electronic states (5 atoms): 6 s on 8 vCPUs (AMD EPYC).", "HSE06-D3(BJ) single point of a molecule in our DFT code, with a search for lower electronic states (5 atoms): 15 s on 8 vCPUs (AMD EPYC).", "HSE06-D3(BJ) single point in our DFT code, with a search for lower electronic states (144 atoms): 37 s on one H200.", "rev-vdW-DF2 single points on 3 structures in our DFT code, with a search for lower electronic states (149 atoms): 517 s on 16 vCPUs (AMD EPYC).", "RPBE single points on 3 structures in our DFT code, with a search for lower electronic states (149 atoms): 594 s on 16 vCPUs (Intel Xeon).", "HSE06-D3(BJ) single points on 3 structures in our DFT code, with a search for lower electronic states (149 atoms): 109 s on one H200.", "r²SCAN+rVV10 force constants by finite differences in our DFT code, 4 runs (144 to 149 atoms): 899 to 3,391 s each on 16 vCPUs (AMD EPYC, Intel Xeon).", "r²SCAN+rVV10 force constants by finite differences in our DFT code (5 atoms): 48 s on 8 vCPUs (AMD EPYC)."]}